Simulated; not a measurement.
{"title": "Ga dissolved in ScAl", "series": ["Ga in intermetallic compounds, on a host atom's site", "Guests in ScAl, on the Al site", "Guests in ScAl, on the Sc site"], "method": "Plane-wave PAW DFT in our DFT code, in a neutral periodic cell of the ideal crystal, of fixed size, at 0 K, with no zero-point energy or spin–orbit coupling. The learned potential PET-OMat-S 1.0 proposed starting structures, and gives none of the values. r²SCAN relaxed them with quicker settings: a 2×2×2 k-mesh, a smearing of 0.2 eV, coarser grids, larger cores for a host's late metals, and plane waves that fade out around 390 eV. r²SCAN's energies are single points at those structures, on a 5×5×5 mesh (interpolated from a coarser one) with that cutoff at 390 eV and a search for lower electronic and magnetic states, and are extrapolated from a smearing of 0.1 eV to none. PBEsol, RPBE and optB86b-vdW gave single points on the coarse mesh, with spin only where r²SCAN has moments and with those structures stretched to each one's own lattice, and take r²SCAN's correction for the mesh.", "definitions": "A solution energy is that of putting one guest atom in the crystal, and is positive where that costs energy. The guest comes from orthorhombic (α) Ga. A removed host atom goes to a reservoir at either of two limits. Each is where the host meets that pure element (hexagonal close-packed Sc; face-centred cubic Al) or, if that comes first, where the other element's vacancies cost nothing. Each method has its own limits, which are named as in r²SCAN. These are outer bounds, which ignore antisites, the host's other compounds and any that the guest would form. A relaxation volume is by how much the defect would swell a free crystal, from the cell's pressure. The strain energy is roughly what that swelling would take off the solution energy, and hasn't been taken off. A route's highest saddle includes the making of any vacancy, and so is its activation energy in equilibrium, along its easiest direction. Routes and sites that aren't listed aren't compared, and may be lower.", "known_errors": "These solution energies haven't been checked against measurements. In compounds, activation energies were on average 51% off the measured ones, and 9 of 10 were too high. That misses our mark for the values. In tests, a final mesh 1.6 times as dense moved 9 solution energies by 0.03 eV on average (0.9% of their size, and 0.06 eV at most). Cells of twice the size moved 15 solution energies by 0.05 eV on average (1.4% of their size, and 0.19 eV at most). VASP in our DFT code's place moved 9 solution energies by 0.01 eV on average (0.3% of their size, and 0.03 eV at most).", "doubts": ["Some of these results are doubtful; see the notes after them."], "host": {"name": "ScAl", "structure": "CsCl type", "space_group": "Pm-3m (221)", "r²SCAN lattice constants, Å": [3.371, 3.371, 3.371], "r²SCAN bulk modulus, GPa": 81, "supercell": "108 sites, at least 14.3 Å from their images", "formation energy, eV per atom": {"r²SCAN": -0.49, "PBEsol": -0.47, "RPBE": -0.43, "optB86b-vdW": -0.48}, "r²SCAN mean Bader charges, e": {"Sc": 1.28, "Al": -1.28}, "r²SCAN chemical potentials, in eV from the pure elements'": {"Sc-rich": {"Sc": 0.0, "Al": -0.98}, "Al-rich": {"Sc": -0.98, "Al": 0.0}}}, "sites": {"on the Sc site": {"solution energy, eV": {"against pure Sc": {"r²SCAN": 1.19, "PBEsol": 1.05, "RPBE": 0.98, "optB86b-vdW": 1.06}, "Sc-rich": {"r²SCAN": 1.19, "PBEsol": 1.05, "RPBE": 0.98, "optB86b-vdW": 1.06}, "Al-rich": {"r²SCAN": 0.21, "PBEsol": 0.11, "RPBE": 0.12, "optB86b-vdW": 0.11}}, "agreement": "r²SCAN, PBEsol, RPBE and optB86b-vdW put its value against pure Sc from 0.98 to 1.19 eV, a spread of 18% of r²SCAN's value.", "in r²SCAN": {"guest's nearest atoms' distances, Å": {"Al": [2.76, 2.77, 2.77, 2.77, 2.81, 2.81, 2.82, 2.87], "Sc": [3.12, 3.12, 3.14]}, "guest's Bader charge, e": -0.96, "guest's Bader volume, Å³": 21.7, "guest's moment, μB": 0.0, "relaxation volume, Å³": -3.3, "those distances in the perfect crystal, Å": {"Al": [2.92, 2.92, 2.92, 2.92, 2.92, 2.92, 2.92, 2.92], "Sc": [3.37, 3.37, 3.37, 3.37, 3.37, 3.37]}, "guest's distance from the site, Å": 0.31, "largest move of a host atom, Å": 0.36, "strain energy of the fixed cell, eV": 0.0}}, "on the Al site": {"solution energy, eV": {"against pure Al": {"r²SCAN": -0.26, "PBEsol": -0.3, "RPBE": -0.22, "optB86b-vdW": -0.26}, "Sc-rich": {"r²SCAN": -1.25, "PBEsol": -1.24, "RPBE": -1.08, "optB86b-vdW": -1.21}, "Al-rich": {"r²SCAN": -0.26, "PBEsol": -0.3, "RPBE": -0.22, "optB86b-vdW": -0.26}}, "agreement": "r²SCAN, PBEsol, RPBE and optB86b-vdW put its value against pure Al from -0.30 to -0.22 eV, a spread of 31% of r²SCAN's value.", "in r²SCAN": {"guest's nearest atoms' distances, Å": {"Sc": [2.89, 2.89, 2.89, 2.89, 2.89, 2.89, 2.89, 2.89], "Al": [3.4, 3.4, 3.4, 3.4, 3.41, 3.41]}, "guest's Bader charge, e": -1.52, "guest's Bader volume, Å³": 26.0, "guest's moment, μB": 0.0, "relaxation volume, Å³": -1.0, "those distances in the perfect crystal, Å": {"Sc": [2.92, 2.92, 2.92, 2.92, 2.92, 2.92, 2.92, 2.92], "Al": [3.37, 3.37, 3.37, 3.37, 3.37, 3.37]}, "guest's distance from the site, Å": 0.0, "largest move of a host atom, Å": 0.03, "strain energy of the fixed cell, eV": 0.0, "atoms around the guest (x y z from it, Å)": "Sc -1.67 -1.67 1.67; Sc 1.67 -1.67 1.67; Sc -1.67 1.67 1.67; Sc 1.67 -1.67 -1.67; Sc -1.67 -1.67 -1.67; Sc 1.67 1.67 -1.67; Sc 1.67 1.67 1.67; Sc -1.67 1.67 -1.67; Al 0.00 -3.40 0.00; Al 0.00 0.00 3.40; Al -3.40 0.00 0.00; Al 3.40 0.00 0.00; Al 0.00 3.41 0.00; Al 0.00 0.00 -3.41"}}}, "compared": {"Sc-rich": {"lowest of these sites": {"r²SCAN": "Al site", "PBEsol": "Al site", "RPBE": "Al site", "optB86b-vdW": "Al site"}, "each route's highest saddle over the guest on its lowest site, eV": {"by Sc vacancies": {"r²SCAN": 4.61, "PBEsol": 4.56, "RPBE": 3.95, "optB86b-vdW": 4.35}, "by Al vacancies": {"PBEsol": 3.09, "RPBE": 2.72, "optB86b-vdW": 2.91}}, "lowest of these routes": {"r²SCAN": "by Al vacancies", "PBEsol": "by Al vacancies", "RPBE": "by Al vacancies", "optB86b-vdW": "by Al vacancies"}}, "Al-rich": {"lowest of these sites": {"r²SCAN": "Al site", "PBEsol": "Al site", "RPBE": "Al site", "optB86b-vdW": "Al site"}, "each route's highest saddle over the guest on its lowest site, eV": {"by Sc vacancies": {"r²SCAN": 1.65, "PBEsol": 1.76, "RPBE": 1.35, "optB86b-vdW": 1.5}, "by Al vacancies": {"r²SCAN": 4.1, "PBEsol": 4.03, "RPBE": 3.58, "optB86b-vdW": 3.86}}, "lowest of these routes": {"r²SCAN": "by Sc vacancies", "PBEsol": "by Sc vacancies", "RPBE": "by Sc vacancies", "optB86b-vdW": "by Sc vacancies"}}}, "notes_on_the_results": {"doubts": ["The route by Sc vacancies has doubts, which its own record lists.", "The route by Al vacancies has doubts, which its own record lists."]}, "run_times": ["r²SCAN relaxation of the perfect supercell, in our DFT code (108 atoms): 83 s on 16 vCPUs (AMD EPYC).", "r²SCAN single points at the full cutoff, on the fine mesh with a search for lower electronic states, and on the coarse mesh, in our DFT code, 3 runs (108 atoms): 26 to 30 s each on one H100.", "single points in PBEsol, RPBE, optB86b-vdW, in our DFT code, 3 runs (108 atoms): 10 to 13 s each on one H100.", "relaxations of a reference crystal or molecule in each functional, in our DFT code, 8 runs (1 to 8 atoms): 5 to 217 s each on 8 vCPUs (AMD EPYC, Intel Xeon).", "a search for single sites' forms with the learned potential PET-OMat-S 1.0, which only proposes structures, 2 runs (108 atoms): 45 to 50 s each on 4 vCPUs (AMD EPYC).", "r²SCAN relaxations of one site, in our DFT code, 2 runs (108 atoms): 96 to 174 s each on 8 vCPUs (AMD EPYC 9755)."]}